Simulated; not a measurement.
{"formula": "Sr2Zn(OH)6", "space_group": "P2_1/c", "property": "Seebeck coefficient against doping and temperature", "of": {"carriers": "holes"}, "method": {"name": "Boltzmann equation at a constant relaxation time, on r²SCAN's bands with spin–orbit coupling", "program": "The DFT code and BoltzTraP2 26.3.1", "known_error": "In our only tests with gaps over 1 eV in r²SCAN, on three oxides and TiCoSb, whose gaps reach 2.2 eV, it fell short of all 14 measured coefficients, typically by a third. Our checks add no k-points between the lines that a note describes, so a value can occasionally be off by several times what they show, above all where many bands cross near an edge, as in a supercell."}, "notes": ["Each mass is that of one parabolic band with as many holes and the same conductivity or Seebeck coefficient.", "The values without an axis are for grains of all orientations side by side. In so low a symmetry the axes are the conductivity's principal ones, which are found anew at each doping and temperature.", "While one sign of carrier conducts, the coefficient depends on how the relaxation time changes with energy, and not on its length. The second set of values has scattering in proportion to the density of states, which in doped crystals missed measurements by more, nearly always falling short, and sometimes had the wrong sign.", "The highest power factor is sought among the dopings of 10¹⁷ to 10²¹ per cm³ that give the coefficient the carriers' own sign, and leave the Fermi level within 0.5 eV of the gap.", "Doping only moves the Fermi level in the static crystal's bands, which is crude at 10²¹ per cm³. Phonon drag and polarons are left out, and whether the crystal can be so doped or so heated isn't calculated.", "The remaining notes are on the crystal's structure and ground state.", "The gap in r²SCAN is typically 20 to 30% too narrow, by our tests."], "caution": "Some of these results are doubtful; see the notes after them.", "structure": {"cell": {"a": 5.716, "b": 6.184, "c": 9.849, "beta": 124.78}, "sites": [["Sr", "4e", 0.2812, 0.0753, 0.746], ["Zn", "2a", 0, 0, 0], ["O", "4e", 0.1415, 0.0314, 0.2473], ["O", "4e", 0.2172, 0.7191, 0.0484], ["O", "4e", 0.3878, 0.2107, 0.0556], ["H", "4e", 0.2906, 0.5755, 0.8093], ["H", "4e", 0.3029, 0.7177, 0.9874], ["H", "4e", 0.2868, 0.1818, 0.469]], "relaxed_in": "r²SCAN", "starting_structure": "a measured one from the Crystallography Open Database"}, "values": {"net_doping_per_cm3": [1e+18, 1e+19, 1e+20, 1e+21], "seebeck_coefficient_microvolt_per_K": {"300 K": [700, 502, 306, 127], "600 K": [768, 569, 371, 174], "900 K": [791, 592, 394, 192]}, "seebeck_coefficient_with_scattering_by_density_of_states_microvolt_per_K": {"300 K": [640, 442, 246, 71], "600 K": [720, 521, 323, 128], "900 K": [756, 557, 359, 159]}, "seebeck_coefficient_by_axis_microvolt_per_K": {"best conducting": {"300 K": [702, 504, 308, 126], "600 K": [766, 568, 369, 171], "900 K": [789, 591, 392, 191]}, "second": {"300 K": [702, 504, 309, 132], "600 K": [772, 573, 375, 178], "900 K": [793, 595, 396, 195]}, "third": {"300 K": [688, 490, 294, 116], "600 K": [762, 564, 366, 170], "900 K": [790, 592, 394, 194]}}, "conductivity_over_relaxation_time_1e18_per_ohm_m_s": {"300 K": [0.0053, 0.053, 0.52, 4.5], "600 K": [0.0034, 0.033, 0.33, 2.9], "900 K": [0.0023, 0.023, 0.22, 2.0]}, "conductivity_over_relaxation_time_by_axis_1e18_per_ohm_m_s": {"best conducting": {"300 K": [0.0079, 0.079, 0.78, 6.8], "600 K": [0.005, 0.05, 0.5, 4.4], "900 K": [0.0034, 0.034, 0.33, 3.0]}, "second": {"300 K": [0.0058, 0.058, 0.57, 4.9], "600 K": [0.0038, 0.038, 0.37, 3.3], "900 K": [0.0026, 0.026, 0.26, 2.3]}, "third": {"300 K": [0.0021, 0.021, 0.2, 1.6], "600 K": [0.0012, 0.012, 0.12, 1.0], "900 K": [0.00081, 0.0081, 0.08, 0.71]}}, "fermi_level_below_the_valence_band_top_eV": {"300 K": [-0.15, -0.09, -0.03, 0.05], "600 K": [-0.36, -0.24, -0.12, 0.01], "900 K": [-0.6, -0.42, -0.24, -0.05]}, "conductivity_mass_in_electron_masses": {"300 K": [5.4, 5.4, 5.4, 6.3], "600 K": [8.4, 8.4, 8.5, 9.7], "900 K": [12, 12, 13, 14]}, "seebeck_mass_in_electron_masses": {"300 K": [5.0, 5.0, 5.0, 4.9], "600 K": [4.2, 4.2, 4.1, 3.8], "900 K": [3.3, 3.3, 3.3, 3.0]}, "highest_power_factor_over_relaxation_time_1e10_W_per_m_K2_s": {"300 K": 7.7, "600 K": 8.9, "900 K": 7.5}, "doping_at_that_power_factor_per_cm3": {"300 K": 6e+20, "600 K": 8e+20, "900 K": 9e+20}, "seebeck_coefficient_at_that_power_factor_microvolt_per_K": {"300 K": 166, "600 K": 193, "900 K": 203}, "gap_of_these_bands_eV": 4.18}, "ground_state": {"method": "r²SCAN", "program": "dft", "energy_above_hull_meV_per_atom": 0, "magnetic_order": "none"}, "notes_on_the_results": {"notes": ["The holes are so heavy that they may hop rather than move in bands, which the calculation assumes.", "The bands have a gap of 4.18 eV, against a gap of 4.18 eV without spin–orbit coupling.", "Within 0.3 eV of their top, the valence bands have maxima at Γ (one valley) and at the zone-boundary point k = (0.5, 0.5, −0.5) (one valley, 0.13 eV lower). Here k is in the reciprocal axes of the conventional cell. Valleys with a barrier of under 15 meV between them count as one. Where two bands cross, the interpolation can make the crossing look like a valley.", "The sums count the calculated bands' states within 1.2 eV of the band edges, with BoltzTraP2's limit on the Fermi function's argument (fd._FD_XMAX) set to 60. For the second set, our script finds the mean squared velocity at each energy in bins of 0.005 meV, on up to eight randomly shifted k-meshes.", "BoltzTraP2 interpolated the bands from 844 k-points that symmetry leaves distinct, and misses further points near the edges by about 1 meV. The crystal's lattice planes lie up to 8.1 Å apart, so each k-point near a band edge was put on a line of 16 across the zone, at right angles to those planes. As a check, the sums were repeated with lines of half as many, and with a Fourier series that is smoother from one line to the next, each time with other random shifts. That changes the given tables of Seebeck coefficients and conductivities by 2% or less, with a coefficient's size taken as at least 86 μV/K and at most 500."]}, "run_times": {"this_property": ["r²SCAN+SOC single point with band energies, 3 runs (30 atoms, 36 k-points): from 24 s (bands at 45 k-points) to 52 s (bands at 42 k-points) on 16 vCPUs (Intel Xeon), summing to 1.9 min.", "r²SCAN+SOC single point with band energies, 3 runs (30 atoms, 36 k-points): from 3.1 min (bands at 240 k-points) to 6.5 min (bands at 241 k-points) on 16 vCPUs (Intel Xeon), summing to 13 min.", "BoltzTraP2, band interpolation and Boltzmann transport, 3 runs (30 atoms, 11 bands): from 19 s to 30 s (both of those: 844 irreducible k-points) on 4 vCPUs (AMD EPYC), summing to 77 s.", "BoltzTraP2, band interpolation and search for valleys (30 atoms, 11 bands, 129 irreducible k-points): 2 s on 4 vCPUs (Intel Xeon).", "Together these used 4.0 vCPU-hours."]}}